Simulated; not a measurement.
{"formula": "Sb5O7I", "space_group": "P2_1/c", "property": "an insulator's quasiparticle gap, as photoemission measures it", "method": {"name": "G₀W₀, starting from the crystal as relaxed in r²SCAN+rVV10", "program": "dft", "settings": {"start": "HSE06"}, "as_run": ["G₀W₀ from HSE06, by the DFT code, on the structure that r²SCAN+rVV10 relaxed in the DFT code, with the screening's full dependence on frequency and without spin–orbit coupling or phonons."], "by_quantity": ["band gap, least direct gap: G₀W₀ from HSE06"], "in_general": "One step of many-body perturbation theory corrects a starting functional's band edges for screened exchange and correlation. Excitons, phonons and spin–orbit coupling, which usually lower absorption edges, are left out. Started from r²SCAN it averaged 0.1 eV above 24 simple solids' measured gaps, and started from HSE06 0.3, scattering by 0.2. From r²SCAN, shallow filled d levels left gaps too narrow, by 1.4 eV in CuCl and 0.5 in ZnO, probably partly because our basis is incomplete. The DFT code calculates the quasiparticle levels. Our own scripts extrapolate them in plane waves and k-points, interpolate the corrections onto the crystal's denser bands, and for heavy atoms may estimate spin–orbit coupling from its effect in r²SCAN."}, "notes": ["G₀W₀ from HSE06, by the DFT code, on the structure that r²SCAN+rVV10 relaxed in the DFT code, with the screening's full dependence on frequency and without spin–orbit coupling or phonons."], "caution": "Some of these results are doubtful; see the notes after them.", "structure": {"cell": {"a": 6.77, "b": 12.652, "c": 13.475, "beta": 121.19}, "sites": [["Sb", "4e", 0.0424, 0.2363, 0.0963], ["Sb", "4e", 0.3268, 0.241, 0.4332], ["Sb", "4e", 0.3263, 0.5506, 0.0814], ["Sb", "4e", 0.3308, 0.548, 0.5721], ["Sb", "4e", 0.3441, 0.7438, 0.2581], ["O", "4e", 0.0189, 0.6116, 0.5025], ["O", "4e", 0.102, 0.6709, 0.0418], ["O", "4e", 0.3383, 0.2479, 0.5869], ["O", "4e", 0.3964, 0.6681, 0.4948], ["O", "4e", 0.4578, 0.633, 0.7147], ["O", "4e", 0.4754, 0.6164, 0.004], ["O", "4e", 0.4804, 0.1383, 0.2766], ["I", "4e", 0.0318, 0.0051, 0.7446]], "relaxed_in": "r²SCAN+rVV10", "starting_structure": "a measured one from the Crystallography Open Database"}, "values": {"band_gap_by_G₀W₀_from_HSE06_in_eV": 4.52, "least_direct_gap_by_G₀W₀_from_HSE06_in_eV": 4.52, "excess_of_the_least_direct_gap_over_the_band_gap_by_G₀W₀_from_HSE06_in_eV": 0}, "notes_on_the_results": {"notes": ["Band gap by G₀W₀: 4.52 eV, direct, at Γ. Other k-points, in another valley or along a flat band, lie so near an edge in energy that whether the gap is direct is too close to tell. Taken at face value, the valence band is 0.02 eV lower at the zone-boundary point k = (0, 0, 0.5) than at Γ, and the conduction band is 0.01 eV higher at the zone-boundary point k = (0.5, 0, −1) than at Γ. Here k is in the reciprocal axes of the conventional cell.", "In HSE06, G₀W₀'s two edge states lie 3.57 eV apart. With bare exact exchange in place of HSE06's exchange and correlation they would lie 9.5 eV apart, so screening takes back 5.0 eV. The quasiparticles' weights Z are 0.79 at the top and 0.82 at the bottom.", "Convergence: 4 k-points, with the screening and the empty bands cut off at 100 eV, give an unconverged 4.38 eV. Extrapolating the mesh, from 2 and 4 points, changes that by +0.01 eV. Extrapolating the basis, by runs with harder PAW files and cutoffs of up to 260 eV on a coarser mesh, from r²SCAN, and by a remainder that is fitted to higher cutoffs in small cells, changes it by +0.13 eV. The numerical error is about ±0.06 eV, mostly from the basis.", "Spin–orbit coupling narrows r²SCAN's gap by 0.18 eV."], "on_the_method": {"caveats": ["The numerical error is about ±0.06 eV, mostly from the basis."], "uncertainty_of_the_calculation": {"band gap": "0.06 eV"}}}, "run_times": {"this_calculation": ["G₀W₀@HSE06 quasiparticle energies with their ground state (52 atoms, 2 k-points, 2,510 bands, 100 eV screening cutoff): 1.8 min on 16 vCPUs (AMD EPYC).", "G₀W₀@HSE06 quasiparticle energies with their ground state (52 atoms, 4 k-points, 2,510 bands, 100 eV screening cutoff): 84 s on 60 vCPUs (AMD EPYC).", "G₀W₀@r²SCAN quasiparticle energies with their ground state (52 atoms, 2 k-points, 2,510 bands, 100 eV screening cutoff): 54 s on 16 vCPUs (Intel Xeon).", "G₀W₀@r²SCAN quasiparticle energies with their ground state, 3 runs (52 atoms, 2 k-points): from 60 s (2,740 bands, 105 eV screening cutoff) to 22 min (9,727 bands, 260 eV screening cutoff) on 60 vCPUs (AMD EPYC), summing to 29 min.", "r²SCAN+rVV10 single point with band energies (52 atoms, 12 k-points, bands at 1 k-point): 12 s on 16 vCPUs (AMD EPYC).", "r²SCAN single point, 2 runs (52 atoms): 10 s (12 k-points) and 34 s (54 k-points) on 16 vCPUs (AMD EPYC).", "r²SCAN single point with band energies, 3 runs (52 atoms, 12 k-points): from 14 s (bands at 1 k-point) to 56 s (bands at 52 k-points) on 16 vCPUs, summing to 1.9 min.", "r²SCAN+SOC single point with band energies (52 atoms, 12 k-points, with a search for the band edges over many further k-points): 2.0 min on 16 vCPUs (Intel Xeon).", "Together these used 32 vCPU-hours."]}}